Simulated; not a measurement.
{"formula": "Na2LiVCl6", "space_group": "R3", "property": "band gap", "method": {"name": "HSE06, without phonons or spin–orbit coupling", "program": "dft", "known_error": "In our tests on 44 magnetic insulators of 3d metals, HSE06 missed the measured gap, mostly an edge of absorption, by 0.7 eV on average, and was usually too wide."}, "notes": ["The least direct gap is taken within one spin.", "Excitations within a partly filled d shell can absorb light far below this gap.", "Coordinates of k are in the reciprocal axes of the conventional cell.", "The remaining notes are on the crystal's structure and ground state.", "r²SCAN+U can choose the wrong magnetic order, or give one to a crystal that really has none."], "caution": "The crystal's structure or ground state is in some doubt; see the notes after the results.", "structure": {"cell": {"a": 6.664, "c": 17.198}, "sites": [["Na", "3a", 0, 0, 0], ["Na", "3a", 0, 0, 0.4911], ["Li", "3a", 0, 0, 0.2124], ["V", "3a", 0, 0, 0.6993], ["Cl", "9b", 0.0122, 0.398, 0.4428], ["Cl", "9b", 0.0657, 0.7103, 0.2817]], "relaxed_in": "r²SCAN+U (U = 1 eV on V)", "starting_structure": "a calculated one from the Alexandria database"}, "values": {"band_gap_eV": 2.97, "gap_type": "indirect", "valence_top_at": "zone-boundary point k = (0, 0.5, 1)", "conduction_bottom_at": "Γ", "least_direct_gap_eV": 3.11, "least_direct_gap_at": "zone-boundary point k = (0.5, 0, 0.5)", "sizes_of_the_largest_moments_within_atomic_spheres_μB": {"V": 1.76}}, "ground_state": {"method": "r²SCAN+U", "program": "dft", "energy_above_hull_meV_per_atom": 21, "band_gap_eV": 1.51, "magnetic_order": "ferromagnetic", "kind_of_order_is_decided_in_this_method": false}, "notes_on_the_results": {"notes": ["Both edges belong to the majority spin.", "The remaining notes are on the crystal's structure and ground state.", "The magnetic order is undecided, since the lowest states are too close to rank with confidence.", "The gap depends on the order: in r²SCAN+U and on the same k-points, another state, with opposed spins and no net moment, has a gap that is 0.11 eV wider."]}, "run_times": {"this_property": ["HSE06 single point with band energies (10 atoms, 50 k-points, bands at 3 k-points, spin-polarised): 41 s on 16 vCPUs (Intel Xeon)."]}}